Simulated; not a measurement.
{"material": "amorphous Zr₀.₆Ba₀.₄O₁.₆ on 4H-SiC", "family": "amorphous insulators on GaN and silicon carbide", "design": {"channel": "4H-SiC", "host": "Zr", "guest": "Ba", "share": 0.4, "nitrogen": 0}, "what": "one periodic stack of amorphous Zr₀.₆Ba₀.₄O₁.₆ and 4H-SiC(0001), with two interfaces", "formula": "Ba14Zr21C120H24O68Si120", "method": "Quenched from the melt with the learned potential PET-MAD, and partly relaxed in r²SCAN with the channel's inner planes held. The barriers use this stack's line-up, HSE06 edges for the channel, and dielectric-dependent PBE0 edges for the vibrating glass. The channel is two mirrored halves, whose backs are capped with hydrogen and face each other across a gap.", "check_against_measurements": {"summary": "Barriers for holes were compared with 18 photoemission values from three groups, mostly of simple oxides on GaN. A change of insulator within one group's values was 0.63 eV off, against 1.03 eV for predicting no change, but among the metal oxides alone it was hardly better than predicting no change. Barriers for electrons failed the same check (1.6 eV off, no better than no change), and oxynitrides, the interface's own dipole and the other properties are unchecked.", "properties": {"barrier for holes": {"bar": "missed, with an error in a change of 0.63 eV, where 0.5 was allowed and predicting no change gives 1.03", "least_change_taken_as_resolved": "0.65 eV"}}, "failed": {"barrier for electrons": "an error in a change of 1.63 eV, against a bar of 0.50 and 1.60 for predicting no change"}}, "known_limit": "Against 12 measured cases on GaN and SiC, ten of this method's conduction edges were within about 0.8 eV, as often high as low. MgO's was about 3 eV too low, and that of an oxide of Al and Ti 1.5 eV too high. So a change in the barrier for electrons between insulators was no better than predicting none.", "caveats": ["By our own rule, a cell is partly crystallised if its cations' strongest Bragg peak is over half a perfect crystal's. Glassy ones have 0.15 to 0.4 of it, and some lie between.", "The hybrid's gaps of these glasses can miss those of real films by about 2 eV either way. Silica's is 9.9 eV against a measured 8.9 (Afanas'ev and Stesmans, 2000), and MgO's barriers on GaN are 2.3 eV for holes and 0.1 for electrons, against a measured 1.2 and 2.8 (Supardan and colleagues, 2019)."], "quench_ps": 13.8, "partly_crystallised": false, "strongest_bragg_peak_of_the_cations": 0.3, "barriers_ev": {"electrons": 0.921, "holes": 1.704}, "r2scan_gap_at_one_k_point_ev": 1.793, "largest_force_left_ev_angstrom": 0.059, "structure_from_learned_potential": {"lattice_angstrom": [[9.228, 5.328, 0.0], [-9.228, 5.328, 0.0], [0.0, 0.0, 46.231]], "sites_fractional": [["Si", 0.9972, 0.5027, 0.5945], ["Si", 0.1642, 0.8295, 0.5832], ["Si", 0.9985, 0.0008, 0.594], ["Si", 0.1668, 0.3389, 0.5944], ["Si", 0.3331, 0.6704, 0.5937], ["Si", 0.3254, 0.1582, 0.5936], ["Si", 0.4972, 0.5013, 0.5947], ["Si", 0.6684, 0.8346, 0.594], ["Si", 0.5017, 0.0011, 0.5842], ["Si", 0.6608, 0.3331, 0.5945], ["Si", 0.8266, 0.6621, 0.5951], ["Si", 0.8324, 0.1669, 0.5963], ["C", 0.1666, 0.6648, 0.5781], ["C", 0.3326, 0.9978, 0.5772], ["C", 0.1645, 0.1682, 0.58], ["C", 0.3331, 0.5041, 0.5798], ["C", 0.5008, 0.8335, 0.5792], ["C", 0.493, 0.3303, 0.5805], ["C", 0.6654, 0.6668, 0.5797], ["C", 0.8325, 0.0013, 0.5801], ["C", 0.6672, 0.1689, 0.5796], ["C", 0.8292, 0.4993, 0.58], ["C", 0.9971, 0.8311, 0.5799], ["C", 0.9973, 0.3343, 0.5807], ["Si", 0.1663, 0.6647, 0.5373], ["Si", 0.3336, 0.0007, 0.5361], ["Si", 0.1662, 0.1682, 0.5391], ["Si", 0.3333, 0.5002, 0.539], ["Si", 0.5006, 0.8324, 0.5376], ["Si", 0.4986, 0.3337, 0.5393], ["Si", 0.6665, 0.6661, 0.539], ["Si", 0.8338, 0.001, 0.5392], ["Si", 0.6683, 0.1682, 0.538], ["Si", 0.8319, 0.4997, 0.5392], ["Si", 0.998, 0.8323, 0.5378], ["Si", 0.9992, 0.3329, 0.5395], ["C", 0.1667, 0.5, 0.5248], ["C", 0.3333, 0.8333, 0.5248], ["C", 0.1667, 1.0, 0.5248], ["C", 0.3333, 0.3333, 0.5248], ["C", 0.5, 0.6667, 0.5248], ["C", 0.5, 0.1667, 0.5248], ["C", 0.6667, 0.5, 0.5248], ["C", 0.8333, 0.8333, 0.5248], ["C", 0.6667, 1.0, 0.5248], ["C", 0.8333, 0.3333, 0.5248], ["C", 0.0, 0.6667, 0.5248], ["C", 0.0, 0.1667, 0.5248], ["Si", 0.1667, 0.5, 0.4838], ["Si", 0.3333, 0.8333, 0.4838], ["Si", 0.1667, 1.0, 0.4838], ["Si", 0.3333, 0.3333, 0.4838], ["Si", 0.5, 0.6667, 0.4838], ["Si", 0.5, 0.1667, 0.4838], ["Si", 0.6667, 0.5, 0.4838], ["Si", 0.8333, 0.8333, 0.4838], ["Si", 0.6667, 1.0, 0.4838], ["Si", 0.8333, 0.3333, 0.4838], ["Si", 0.0, 0.6667, 0.4838], ["Si", 0.0, 0.1667, 0.4838], ["C", 0.1667, 0.6667, 0.4702], ["C", 0.3333, 0.0, 0.4702], ["C", 0.1667, 0.1667, 0.4702], ["C", 0.3333, 0.5, 0.4702], ["C", 0.5, 0.8333, 0.4702], ["C", 0.5, 0.3333, 0.4702], ["C", 0.6667, 0.6667, 0.4702], ["C", 0.8333, 0.0, 0.4702], ["C", 0.6667, 0.1667, 0.4702], ["C", 0.8333, 0.5, 0.4702], ["C", 0.0, 0.8333, 0.4702], ["C", 0.0, 0.3333, 0.4702], ["Si", 0.1667, 0.6667, 0.4294], ["Si", 0.3333, 0.0, 0.4294], ["Si", 0.1667, 0.1667, 0.4294], ["Si", 0.3333, 0.5, 0.4294], ["Si", 0.5, 0.8333, 0.4294], ["Si", 0.5, 0.3333, 0.4294], ["Si", 0.6667, 0.6667, 0.4294], ["Si", 0.8333, 0.0, 0.4294], ["Si", 0.6667, 0.1667, 0.4294], ["Si", 0.8333, 0.5, 0.4294], ["Si", 0.0, 0.8333, 0.4294], ["Si", 0.0, 0.3333, 0.4294], ["C", 1.0, 0.5, 0.4159], ["C", 0.1667, 0.8333, 0.4159], ["C", 0.0, 0.0, 0.4159], ["C", 0.1667, 0.3333, 0.4159], ["C", 0.3333, 0.6667, 0.4159], ["C", 0.3333, 0.1667, 0.4159], ["C", 0.5, 0.5, 0.4159], ["C", 0.6667, 0.8333, 0.4159], ["C", 0.5, 1.0, 0.4159], ["C", 0.6667, 0.3333, 0.4159], ["C", 0.8333, 0.6667, 0.4159], ["C", 0.8333, 0.1667, 0.4159], ["Si", 1.0, 0.5, 0.3749], ["Si", 0.1667, 0.8333, 0.3749], ["Si", 0.0, 0.0, 0.3749], ["Si", 0.1667, 0.3333, 0.3749], ["Si", 0.3333, 0.6667, 0.3749], ["Si", 0.3333, 0.1667, 0.3749], ["Si", 0.5, 0.5, 0.3749], ["Si", 0.6667, 0.8333, 0.3749], ["Si", 0.5, 1.0, 0.3749], ["Si", 0.6667, 0.3333, 0.3749], ["Si", 0.8333, 0.6667, 0.3749], ["Si", 0.8333, 0.1667, 0.3749], ["C", 0.1667, 0.6667, 0.3613], ["C", 0.3333, 0.0, 0.3613], ["C", 0.1667, 0.1667, 0.3613], ["C", 0.3333, 0.5, 0.3613], ["C", 0.5, 0.8333, 0.3613], ["C", 0.5, 0.3333, 0.3613], ["C", 0.6667, 0.6667, 0.3613], ["C", 0.8333, 0.0, 0.3613], ["C", 0.6667, 0.1667, 0.3613], ["C", 0.8333, 0.5, 0.3613], ["C", 0.0, 0.8333, 0.3613], ["C", 0.0, 0.3333, 0.3613], ["H", 0.1667, 0.6667, 0.3381], ["H", 0.3333, 0.0, 0.3381], ["H", 0.1667, 0.1667, 0.3381], ["H", 0.3333, 0.5, 0.3381], ["H", 0.5, 0.8333, 0.3381], ["H", 0.5, 0.3333, 0.3381], ["H", 0.6667, 0.6667, 0.3381], ["H", 0.8333, 0.0, 0.3381], ["H", 0.6667, 0.1667, 0.3381], ["H", 0.8333, 0.5, 0.3381], ["H", 0.0, 0.8333, 0.3381], ["H", 0.0, 0.3333, 0.3381], ["Si", 0.0004, 0.5031, 0.9985], ["Si", 0.1688, 0.8389, 0.0013], ["Si", 0.0054, 0.0036, 0.9973], ["Si", 0.1714, 0.3386, 0.9978], ["Si", 0.3374, 0.6699, 0.0095], ["Si", 0.3335, 0.1636, 0.9986], ["Si", 0.5082, 0.5173, 0.9989], ["Si", 0.6737, 0.8411, 0.0003], ["Si", 0.4921, 0.9915, 0.9999], ["Si", 0.6713, 0.3447, 0.9976], ["Si", 0.8352, 0.6746, 0.0001], ["Si", 0.8334, 0.1702, 0.9991], ["C", 0.1685, 0.6694, 0.0134], ["C", 0.3342, 0.0018, 0.0148], ["C", 0.1697, 0.1705, 0.0121], ["C", 0.336, 0.5021, 0.014], ["C", 0.5054, 0.8354, 0.0154], ["C", 0.5008, 0.3402, 0.0107], ["C", 0.6713, 0.6744, 0.0145], ["C", 0.8396, 0.006, 0.0129], ["C", 0.6626, 0.1686, 0.0116], ["C", 0.8367, 0.5059, 0.0131], ["C", 0.0023, 0.8381, 0.0137], ["C", 0.0032, 0.3382, 0.0123], ["Si", 0.1657, 0.6667, 0.0553], ["Si", 0.3336, 0.0012, 0.0548], ["Si", 0.1665, 0.1668, 0.0535], ["Si", 0.3337, 0.4989, 0.0553], ["Si", 0.502, 0.8346, 0.056], ["Si", 0.5003, 0.3344, 0.0532], ["Si", 0.6678, 0.6679, 0.0547], ["Si", 0.8354, 0.0012, 0.0539], ["Si", 0.6657, 0.1676, 0.0534], ["Si", 0.8335, 0.5003, 0.054], ["Si", 0.0001, 0.8349, 0.0543], ["Si", 0.0001, 0.3337, 0.0536], ["C", 0.1667, 0.5, 0.068], ["C", 0.3333, 0.8333, 0.068], ["C", 0.1667, 1.0, 0.068], ["C", 0.3333, 0.3333, 0.068], ["C", 0.5, 0.6667, 0.068], ["C", 0.5, 0.1667, 0.068], ["C", 0.6667, 0.5, 0.068], ["C", 0.8333, 0.8333, 0.068], ["C", 0.6667, 1.0, 0.068], ["C", 0.8333, 0.3333, 0.068], ["C", 0.0, 0.6667, 0.068], ["C", 0.0, 0.1667, 0.068], ["Si", 0.1667, 0.5, 0.1089], ["Si", 0.3333, 0.8333, 0.1089], ["Si", 0.1667, 1.0, 0.1089], ["Si", 0.3333, 0.3333, 0.1089], ["Si", 0.5, 0.6667, 0.1089], ["Si", 0.5, 0.1667, 0.1089], ["Si", 0.6667, 0.5, 0.1089], ["Si", 0.8333, 0.8333, 0.1089], ["Si", 0.6667, 1.0, 0.1089], ["Si", 0.8333, 0.3333, 0.1089], ["Si", 0.0, 0.6667, 0.1089], ["Si", 0.0, 0.1667, 0.1089], ["C", 0.1667, 0.6667, 0.1226], ["C", 0.3333, 0.0, 0.1226], ["C", 0.1667, 0.1667, 0.1226], ["C", 0.3333, 0.5, 0.1226], ["C", 0.5, 0.8333, 0.1226], ["C", 0.5, 0.3333, 0.1226], ["C", 0.6667, 0.6667, 0.1226], ["C", 0.8333, 0.0, 0.1226], ["C", 0.6667, 0.1667, 0.1226], ["C", 0.8333, 0.5, 0.1226], ["C", 0.0, 0.8333, 0.1226], ["C", 0.0, 0.3333, 0.1226], ["Si", 0.1667, 0.6667, 0.1634], ["Si", 0.3333, 0.0, 0.1634], ["Si", 0.1667, 0.1667, 0.1634], ["Si", 0.3333, 0.5, 0.1634], ["Si", 0.5, 0.8333, 0.1634], ["Si", 0.5, 0.3333, 0.1634], ["Si", 0.6667, 0.6667, 0.1634], ["Si", 0.8333, 0.0, 0.1634], ["Si", 0.6667, 0.1667, 0.1634], ["Si", 0.8333, 0.5, 0.1634], ["Si", 0.0, 0.8333, 0.1634], ["Si", 0.0, 0.3333, 0.1634], ["C", 1.0, 0.5, 0.1769], ["C", 0.1667, 0.8333, 0.1769], ["C", 0.0, 0.0, 0.1769], ["C", 0.1667, 0.3333, 0.1769], ["C", 0.3333, 0.6667, 0.1769], ["C", 0.3333, 0.1667, 0.1769], ["C", 0.5, 0.5, 0.1769], ["C", 0.6667, 0.8333, 0.1769], ["C", 0.5, 1.0, 0.1769], ["C", 0.6667, 0.3333, 0.1769], ["C", 0.8333, 0.6667, 0.1769], ["C", 0.8333, 0.1667, 0.1769], ["Si", 1.0, 0.5, 0.2178], ["Si", 0.1667, 0.8333, 0.2178], ["Si", 0.0, 0.0, 0.2178], ["Si", 0.1667, 0.3333, 0.2178], ["Si", 0.3333, 0.6667, 0.2178], ["Si", 0.3333, 0.1667, 0.2178], ["Si", 0.5, 0.5, 0.2178], ["Si", 0.6667, 0.8333, 0.2178], ["Si", 0.5, 1.0, 0.2178], ["Si", 0.6667, 0.3333, 0.2178], ["Si", 0.8333, 0.6667, 0.2178], ["Si", 0.8333, 0.1667, 0.2178], ["C", 0.1667, 0.6667, 0.2315], ["C", 0.3333, 0.0, 0.2315], ["C", 0.1667, 0.1667, 0.2315], ["C", 0.3333, 0.5, 0.2315], ["C", 0.5, 0.8333, 0.2315], ["C", 0.5, 0.3333, 0.2315], ["C", 0.6667, 0.6667, 0.2315], ["C", 0.8333, 0.0, 0.2315], ["C", 0.6667, 0.1667, 0.2315], ["C", 0.8333, 0.5, 0.2315], ["C", 0.0, 0.8333, 0.2315], ["C", 0.0, 0.3333, 0.2315], ["H", 0.1667, 0.6667, 0.2546], ["H", 0.3333, 0.0, 0.2546], ["H", 0.1667, 0.1667, 0.2546], ["H", 0.3333, 0.5, 0.2546], ["H", 0.5, 0.8333, 0.2546], ["H", 0.5, 0.3333, 0.2546], ["H", 0.6667, 0.6667, 0.2546], ["H", 0.8333, 0.0, 0.2546], ["H", 0.6667, 0.1667, 0.2546], ["H", 0.8333, 0.5, 0.2546], ["H", 0.0, 0.8333, 0.2546], ["H", 0.0, 0.3333, 0.2546], ["O", 0.7588, 0.8897, 0.8993], ["O", 0.5168, 0.5594, 0.9646], ["O", 0.3366, 0.539, 0.7454], ["Ba", 0.0076, 0.1472, 0.6665], ["Zr", 0.4635, 0.504, 0.7137], ["Zr", 0.0999, 0.4239, 0.8374], ["O", 0.6733, 0.8508, 0.9653], ["O", 0.5013, 0.513, 0.6298], ["O", 0.4194, 0.3826, 0.8773], ["O", 0.4724, 0.6587, 0.6803], ["O", 0.676, 0.1209, 0.8818], ["O", 0.2633, 0.3585, 0.829], ["O", 0.2866, 0.6265, 0.845], ["O", 0.1769, 0.3564, 0.6295], ["O", 0.1726, 0.3905, 0.8792], ["O", 0.8006, 0.8765, 0.7755], ["Zr", 0.7682, 0.0011, 0.863], ["O", 0.0054, 0.5231, 0.9631], ["Ba", 0.0002, 0.2194, 0.9267], ["O", 0.4899, 0.9279, 0.7809], ["O", 0.1695, 0.836, 0.9664], ["O", 0.348, 0.9931, 0.9043], ["O", 0.9941, 0.0571, 0.8599], ["O", 0.8117, 0.3505, 0.7792], ["Zr", 0.8684, 0.5593, 0.9347], ["O", 0.0186, 0.8759, 0.736], ["O", 0.6528, 0.3219, 0.6286], ["O", 0.7955, 0.8493, 0.6855], ["O", 0.0298, 0.7562, 0.9167], ["O", 0.174, 0.7571, 0.7894], ["O", 0.6162, 0.6845, 0.7383], ["O", 0.022, 0.0002, 0.9617], ["Ba", 0.063, 0.3974, 0.7325], ["O", 0.0152, 0.5358, 0.6281], ["O", 0.6313, 0.5245, 0.6871], ["Zr", 0.5118, 0.3711, 0.8374], ["O", 0.4658, 0.6813, 0.7925], ["Ba", 0.7717, 0.0942, 0.791], ["O", 0.1984, 0.0588, 0.6911], ["O", 0.664, 0.9527, 0.732], ["O", 0.0016, 0.5993, 0.748], ["Zr", 0.1966, 0.2073, 0.8689], ["Zr", 0.1871, 0.1192, 0.7309], ["Zr", 0.4871, 0.7823, 0.7497], ["Zr", 0.169, 0.8071, 0.7471], ["O", 0.9814, 0.1042, 0.7248], ["Zr", 0.4053, 0.564, 0.8698], ["O", 0.9648, 0.5059, 0.8381], ["O", 0.1931, 0.3586, 0.9632], ["O", 0.6862, 0.3731, 0.9621], ["Ba", 0.1039, 0.8527, 0.6555], ["O", 0.1114, 0.5225, 0.6834], ["O", 0.3275, 0.1339, 0.9635], ["O", 0.657, 0.8299, 0.6288], ["Ba", 0.2763, 0.7001, 0.9377], ["O", 0.5334, 0.9206, 0.8442], ["O", 0.5833, 0.2167, 0.8392], ["O", 0.3036, 0.1003, 0.6262], ["O", 0.515, 0.4469, 0.7959], ["Zr", 0.9474, 0.5474, 0.7907], ["O", 0.7068, 0.4702, 0.8558], ["Zr", 0.2645, 0.528, 0.6606], ["O", 0.8207, 0.6693, 0.6306], ["Zr", 0.7816, 0.3333, 0.8624], ["Ba", 0.8313, 0.4284, 0.669], ["O", 0.7154, 0.5907, 0.9137], ["O", 0.4059, 0.3035, 0.7285], ["Ba", 0.6161, 0.1349, 0.9342], ["Ba", 0.5943, 0.9678, 0.6753], ["O", 0.8227, 0.1629, 0.6309], ["Zr", 0.6621, 0.6809, 0.6582], ["O", 0.2725, 0.3827, 0.6891], ["Ba", 0.8818, 0.7297, 0.8666], ["Zr", 0.3148, 0.4317, 0.7852], ["Zr", 0.6773, 0.703, 0.8011], ["Ba", 0.5613, 0.1952, 0.746], ["O", 0.4605, 0.9395, 0.9667], ["O", 0.756, 0.8718, 0.8307], ["O", 0.3332, 0.8031, 0.7271], ["Zr", 0.6647, 0.7303, 0.9317], ["O", 0.2728, 0.8895, 0.8391], ["O", 0.3238, 0.1515, 0.8462], ["O", 0.3319, 0.6894, 0.6283], ["O", 0.1822, 0.2384, 0.77], ["O", 0.5651, 0.6054, 0.8429], ["Ba", 0.1129, 0.9832, 0.8044], ["Zr", 0.3667, 0.8002, 0.8146], ["O", 0.8259, 0.6823, 0.9649], ["O", 0.8472, 0.6618, 0.8031], ["Zr", 0.1652, 0.965, 0.9343], ["O", 0.8494, 0.4115, 0.9034], ["O", 0.891, 0.2285, 0.8436], ["Zr", 0.434, 0.0332, 0.8629], ["O", 0.1264, 0.4626, 0.7944], ["O", 0.6295, 0.1971, 0.6947], ["O", 0.9983, 0.9839, 0.6282], ["Ba", 0.4446, 0.2586, 0.6669], ["O", 0.183, 0.1342, 0.9094], ["Zr", 0.8256, 0.8853, 0.7299], ["O", 0.4702, 0.6552, 0.9092], ["O", 0.2737, 0.0274, 0.7576], ["O", 0.829, 0.1715, 0.9646], ["Ba", 0.4378, 0.3547, 0.9316]]}, "structure_after_r2scan": {"lattice_angstrom": [[9.228, 5.328, 0.0], [-9.228, 5.328, 0.0], [0.0, 0.0, 46.231]], "sites_fractional": [["Si", 0.9973, 0.5028, 0.5944], ["Si", 0.1653, 0.8293, 0.5835], ["Si", 0.9982, 0.9987, 0.5938], ["Si", 0.1659, 0.3348, 0.5938], ["Si", 0.3321, 0.6669, 0.5941], ["Si", 0.3248, 0.1558, 0.5935], ["Si", 0.4955, 0.4975, 0.5943], ["Si", 0.6683, 0.8316, 0.5945], ["Si", 0.5017, 0.9994, 0.5845], ["Si", 0.6612, 0.3307, 0.5941], ["Si", 0.8263, 0.6589, 0.594], ["Si", 0.833, 0.165, 0.5964], ["C", 0.1671, 0.6644, 0.5783], ["C", 0.3334, 0.9967, 0.5768], ["C", 0.164, 0.1655, 0.5797], ["C", 0.3321, 0.5012, 0.5796], ["C", 0.5004, 0.8314, 0.5798], ["C", 0.4932, 0.3283, 0.5804], ["C", 0.6641, 0.6643, 0.5796], ["C", 0.8319, 0.9989, 0.5802], ["C", 0.6675, 0.1667, 0.5795], ["C", 0.829, 0.4967, 0.5794], ["C", 0.9971, 0.8294, 0.5796], ["C", 0.9975, 0.3334, 0.5808], ["Si", 0.1665, 0.6649, 0.5374], ["Si", 0.3338, 0.0004, 0.5361], ["Si", 0.1662, 0.1678, 0.539], ["Si", 0.3331, 0.4999, 0.539], ["Si", 0.5006, 0.8322, 0.5379], ["Si", 0.4984, 0.3333, 0.5393], ["Si", 0.6662, 0.6657, 0.539], ["Si", 0.8336, 0.0006, 0.5394], ["Si", 0.6682, 0.1675, 0.5381], ["Si", 0.8317, 0.499, 0.539], ["Si", 0.9982, 0.832, 0.5378], ["Si", 0.999, 0.3326, 0.5397], ["C", 0.1667, 0.5, 0.5248], ["C", 0.3333, 0.8333, 0.5248], ["C", 0.1667, 1.0, 0.5248], ["C", 0.3333, 0.3333, 0.5248], ["C", 0.5, 0.6667, 0.5248], ["C", 0.5, 0.1667, 0.5248], ["C", 0.6667, 0.5, 0.5248], ["C", 0.8333, 0.8333, 0.5248], ["C", 0.6667, 1.0, 0.5248], ["C", 0.8333, 0.3333, 0.5248], ["C", 0.0, 0.6667, 0.5248], ["C", 0.0, 0.1667, 0.5248], ["Si", 0.1667, 0.5, 0.4838], ["Si", 0.3333, 0.8333, 0.4838], ["Si", 0.1667, 1.0, 0.4838], ["Si", 0.3333, 0.3333, 0.4838], ["Si", 0.5, 0.6667, 0.4838], ["Si", 0.5, 0.1667, 0.4838], ["Si", 0.6667, 0.5, 0.4838], ["Si", 0.8333, 0.8333, 0.4838], ["Si", 0.6667, 1.0, 0.4838], ["Si", 0.8333, 0.3333, 0.4838], ["Si", 0.0, 0.6667, 0.4838], ["Si", 0.0, 0.1667, 0.4838], ["C", 0.1667, 0.6667, 0.4702], ["C", 0.3333, 0.0, 0.4702], ["C", 0.1667, 0.1667, 0.4702], ["C", 0.3333, 0.5, 0.4702], ["C", 0.5, 0.8333, 0.4702], ["C", 0.5, 0.3333, 0.4702], ["C", 0.6667, 0.6667, 0.4702], ["C", 0.8333, 0.0, 0.4702], ["C", 0.6667, 0.1667, 0.4702], ["C", 0.8333, 0.5, 0.4702], ["C", 0.0, 0.8333, 0.4702], ["C", 0.0, 0.3333, 0.4702], ["Si", 0.1667, 0.6667, 0.4294], ["Si", 0.3333, 0.0, 0.4294], ["Si", 0.1667, 0.1667, 0.4294], ["Si", 0.3333, 0.5, 0.4294], ["Si", 0.5, 0.8333, 0.4294], ["Si", 0.5, 0.3333, 0.4294], ["Si", 0.6667, 0.6667, 0.4294], ["Si", 0.8333, 0.0, 0.4294], ["Si", 0.6667, 0.1667, 0.4294], ["Si", 0.8333, 0.5, 0.4294], ["Si", 0.0, 0.8333, 0.4294], ["Si", 0.0, 0.3333, 0.4294], ["C", 1.0, 0.5, 0.4159], ["C", 0.1667, 0.8333, 0.4159], ["C", 0.0, 0.0, 0.4159], ["C", 0.1667, 0.3333, 0.4159], ["C", 0.3333, 0.6667, 0.4159], ["C", 0.3333, 0.1667, 0.4159], ["C", 0.5, 0.5, 0.4159], ["C", 0.6667, 0.8333, 0.4159], ["C", 0.5, 1.0, 0.4159], ["C", 0.6667, 0.3333, 0.4159], ["C", 0.8333, 0.6667, 0.4159], ["C", 0.8333, 0.1667, 0.4159], ["Si", 1.0, 0.5, 0.3749], ["Si", 0.1667, 0.8333, 0.3749], ["Si", 0.0, 0.0, 0.3749], ["Si", 0.1667, 0.3333, 0.3749], ["Si", 0.3333, 0.6667, 0.3749], ["Si", 0.3333, 0.1667, 0.3749], ["Si", 0.5, 0.5, 0.3749], ["Si", 0.6667, 0.8333, 0.3749], ["Si", 0.5, 1.0, 0.3749], ["Si", 0.6667, 0.3333, 0.3749], ["Si", 0.8333, 0.6667, 0.3749], ["Si", 0.8333, 0.1667, 0.3749], ["C", 0.1667, 0.6667, 0.3613], ["C", 0.3333, 0.0, 0.3613], ["C", 0.1667, 0.1667, 0.3613], ["C", 0.3333, 0.5, 0.3613], ["C", 0.5, 0.8333, 0.3613], ["C", 0.5, 0.3333, 0.3613], ["C", 0.6667, 0.6667, 0.3613], ["C", 0.8333, 0.0, 0.3613], ["C", 0.6667, 0.1667, 0.3613], ["C", 0.8333, 0.5, 0.3613], ["C", 0.0, 0.8333, 0.3613], ["C", 0.0, 0.3333, 0.3613], ["H", 0.1667, 0.6667, 0.3381], ["H", 0.3333, 0.0, 0.3381], ["H", 0.1667, 0.1667, 0.3381], ["H", 0.3333, 0.5, 0.3381], ["H", 0.5, 0.8333, 0.3381], ["H", 0.5, 0.3333, 0.3381], ["H", 0.6667, 0.6667, 0.3381], ["H", 0.8333, 0.0, 0.3381], ["H", 0.6667, 0.1667, 0.3381], ["H", 0.8333, 0.5, 0.3381], ["H", 0.0, 0.8333, 0.3381], ["H", 0.0, 0.3333, 0.3381], ["Si", 0.001, 0.5002, 0.9987], ["Si", 0.1692, 0.836, 0.0017], ["Si", 0.9996, 0.0011, 0.9999], ["Si", 0.171, 0.3354, 0.9985], ["Si", 0.3362, 0.6677, 0.009], ["Si", 0.3281, 0.1585, 0.9993], ["Si", 0.5071, 0.5128, 0.9988], ["Si", 0.6709, 0.837, 0.9998], ["Si", 0.4929, 0.9924, 0.9996], ["Si", 0.6707, 0.3398, 0.9974], ["Si", 0.8349, 0.6714, 0.9998], ["Si", 0.8345, 0.168, 0.999], ["C", 0.1673, 0.6666, 0.0138], ["C", 0.3341, 0.9997, 0.015], ["C", 0.1668, 0.1674, 0.0132], ["C", 0.336, 0.5008, 0.014], ["C", 0.5037, 0.8338, 0.0148], ["C", 0.4989, 0.3356, 0.0104], ["C", 0.6707, 0.6716, 0.0142], ["C", 0.8348, 0.0023, 0.0135], ["C", 0.6641, 0.1671, 0.0115], ["C", 0.8359, 0.5031, 0.0129], ["C", 0.0015, 0.8355, 0.0139], ["C", 0.003, 0.3357, 0.0126], ["Si", 0.1658, 0.6661, 0.0554], ["Si", 0.3336, 0.0008, 0.0549], ["Si", 0.166, 0.1663, 0.0539], ["Si", 0.3337, 0.4992, 0.0552], ["Si", 0.5016, 0.834, 0.0556], ["Si", 0.5, 0.3336, 0.053], ["Si", 0.6678, 0.6675, 0.0544], ["Si", 0.834, 0.0002, 0.0541], ["Si", 0.6658, 0.1672, 0.0532], ["Si", 0.8332, 0.4997, 0.0538], ["Si", 0.9999, 0.8341, 0.0544], ["Si", 0.0, 0.3332, 0.0536], ["C", 0.1667, 0.5, 0.068], ["C", 0.3333, 0.8333, 0.068], ["C", 0.1667, 1.0, 0.068], ["C", 0.3333, 0.3333, 0.068], ["C", 0.5, 0.6667, 0.068], ["C", 0.5, 0.1667, 0.068], ["C", 0.6667, 0.5, 0.068], ["C", 0.8333, 0.8333, 0.068], ["C", 0.6667, 1.0, 0.068], ["C", 0.8333, 0.3333, 0.068], ["C", 0.0, 0.6667, 0.068], ["C", 0.0, 0.1667, 0.068], ["Si", 0.1667, 0.5, 0.1089], ["Si", 0.3333, 0.8333, 0.1089], ["Si", 0.1667, 1.0, 0.1089], ["Si", 0.3333, 0.3333, 0.1089], ["Si", 0.5, 0.6667, 0.1089], ["Si", 0.5, 0.1667, 0.1089], ["Si", 0.6667, 0.5, 0.1089], ["Si", 0.8333, 0.8333, 0.1089], ["Si", 0.6667, 1.0, 0.1089], ["Si", 0.8333, 0.3333, 0.1089], ["Si", 0.0, 0.6667, 0.1089], ["Si", 0.0, 0.1667, 0.1089], ["C", 0.1667, 0.6667, 0.1226], ["C", 0.3333, 0.0, 0.1226], ["C", 0.1667, 0.1667, 0.1226], ["C", 0.3333, 0.5, 0.1226], ["C", 0.5, 0.8333, 0.1226], ["C", 0.5, 0.3333, 0.1226], ["C", 0.6667, 0.6667, 0.1226], ["C", 0.8333, 0.0, 0.1226], ["C", 0.6667, 0.1667, 0.1226], ["C", 0.8333, 0.5, 0.1226], ["C", 0.0, 0.8333, 0.1226], ["C", 0.0, 0.3333, 0.1226], ["Si", 0.1667, 0.6667, 0.1634], ["Si", 0.3333, 0.0, 0.1634], ["Si", 0.1667, 0.1667, 0.1634], ["Si", 0.3333, 0.5, 0.1634], ["Si", 0.5, 0.8333, 0.1634], ["Si", 0.5, 0.3333, 0.1634], ["Si", 0.6667, 0.6667, 0.1634], ["Si", 0.8333, 0.0, 0.1634], ["Si", 0.6667, 0.1667, 0.1634], ["Si", 0.8333, 0.5, 0.1634], ["Si", 0.0, 0.8333, 0.1634], ["Si", 0.0, 0.3333, 0.1634], ["C", 1.0, 0.5, 0.1769], ["C", 0.1667, 0.8333, 0.1769], ["C", 0.0, 0.0, 0.1769], ["C", 0.1667, 0.3333, 0.1769], ["C", 0.3333, 0.6667, 0.1769], ["C", 0.3333, 0.1667, 0.1769], ["C", 0.5, 0.5, 0.1769], ["C", 0.6667, 0.8333, 0.1769], ["C", 0.5, 1.0, 0.1769], ["C", 0.6667, 0.3333, 0.1769], ["C", 0.8333, 0.6667, 0.1769], ["C", 0.8333, 0.1667, 0.1769], ["Si", 1.0, 0.5, 0.2178], ["Si", 0.1667, 0.8333, 0.2178], ["Si", 0.0, 0.0, 0.2178], ["Si", 0.1667, 0.3333, 0.2178], ["Si", 0.3333, 0.6667, 0.2178], ["Si", 0.3333, 0.1667, 0.2178], ["Si", 0.5, 0.5, 0.2178], ["Si", 0.6667, 0.8333, 0.2178], ["Si", 0.5, 1.0, 0.2178], ["Si", 0.6667, 0.3333, 0.2178], ["Si", 0.8333, 0.6667, 0.2178], ["Si", 0.8333, 0.1667, 0.2178], ["C", 0.1667, 0.6667, 0.2315], ["C", 0.3333, 0.0, 0.2315], ["C", 0.1667, 0.1667, 0.2315], ["C", 0.3333, 0.5, 0.2315], ["C", 0.5, 0.8333, 0.2315], ["C", 0.5, 0.3333, 0.2315], ["C", 0.6667, 0.6667, 0.2315], ["C", 0.8333, 0.0, 0.2315], ["C", 0.6667, 0.1667, 0.2315], ["C", 0.8333, 0.5, 0.2315], ["C", 0.0, 0.8333, 0.2315], ["C", 0.0, 0.3333, 0.2315], ["H", 0.1667, 0.6667, 0.2546], ["H", 0.3333, 0.0, 0.2546], ["H", 0.1667, 0.1667, 0.2546], ["H", 0.3333, 0.5, 0.2546], ["H", 0.5, 0.8333, 0.2546], ["H", 0.5, 0.3333, 0.2546], ["H", 0.6667, 0.6667, 0.2546], ["H", 0.8333, 0.0, 0.2546], ["H", 0.6667, 0.1667, 0.2546], ["H", 0.8333, 0.5, 0.2546], ["H", 0.0, 0.8333, 0.2546], ["H", 0.0, 0.3333, 0.2546], ["O", 0.7735, 0.8702, 0.8988], ["O", 0.5192, 0.5503, 0.9644], ["O", 0.3464, 0.509, 0.7445], ["Ba", 0.0129, 0.1402, 0.6668], ["Zr", 0.4713, 0.4758, 0.7125], ["Zr", 0.1162, 0.3945, 0.8357], ["O", 0.6694, 0.8422, 0.9646], ["O", 0.4939, 0.5049, 0.6296], ["O", 0.4322, 0.3618, 0.8778], ["O", 0.4814, 0.6441, 0.6813], ["O", 0.7038, 0.1068, 0.8802], ["O", 0.2783, 0.3296, 0.8283], ["O", 0.3009, 0.6009, 0.844], ["O", 0.1758, 0.3451, 0.6289], ["O", 0.1869, 0.3659, 0.878], ["O", 0.8127, 0.8442, 0.7741], ["Zr", 0.7901, 0.9799, 0.8612], ["O", 0.0077, 0.5162, 0.9633], ["Ba", 0.017, 0.2443, 0.9261], ["O", 0.5045, 0.8981, 0.779], ["O", 0.1682, 0.829, 0.9668], ["O", 0.3974, 0.9685, 0.8995], ["O", 0.0151, 0.0286, 0.8588], ["O", 0.8339, 0.3206, 0.7771], ["Zr", 0.8706, 0.5449, 0.9348], ["O", 0.0302, 0.8447, 0.733], ["O", 0.6543, 0.3183, 0.6283], ["O", 0.8148, 0.8236, 0.6838], ["O", 0.0287, 0.7486, 0.9177], ["O", 0.1865, 0.723, 0.7881], ["O", 0.6284, 0.6538, 0.737], ["O", 0.0007, 0.994, 0.9639], ["Ba", 0.0705, 0.369, 0.7326], ["O", 0.014, 0.5413, 0.6278], ["O", 0.6364, 0.502, 0.6848], ["Zr", 0.5284, 0.3485, 0.8377], ["O", 0.4807, 0.651, 0.7911], ["Ba", 0.7881, 0.0639, 0.7892], ["O", 0.2051, 0.0414, 0.6903], ["O", 0.6747, 0.9199, 0.7298], ["O", 0.0103, 0.5719, 0.7469], ["Zr", 0.2139, 0.1827, 0.8689], ["Zr", 0.1924, 0.0869, 0.7308], ["Zr", 0.4986, 0.7518, 0.748], ["Zr", 0.18, 0.7771, 0.7458], ["O", 0.9891, 0.0748, 0.7255], ["Zr", 0.4203, 0.5431, 0.8694], ["O", 0.9787, 0.4771, 0.8368], ["O", 0.1971, 0.3504, 0.9641], ["O", 0.6864, 0.3627, 0.9618], ["Ba", 0.0768, 0.8299, 0.6565], ["O", 0.113, 0.4808, 0.6822], ["O", 0.3054, 0.1214, 0.9645], ["O", 0.6579, 0.8211, 0.6294], ["Ba", 0.2959, 0.737, 0.9304], ["O", 0.5609, 0.897, 0.8415], ["O", 0.6133, 0.2033, 0.8357], ["O", 0.3006, 0.0927, 0.6257], ["O", 0.5288, 0.4166, 0.7955], ["Zr", 0.9613, 0.5185, 0.7896], ["O", 0.7153, 0.4416, 0.8596], ["Zr", 0.2779, 0.5111, 0.6597], ["O", 0.8187, 0.6604, 0.6293], ["Zr", 0.8031, 0.3155, 0.8613], ["Ba", 0.8371, 0.4038, 0.6681], ["O", 0.7141, 0.5708, 0.9145], ["O", 0.4117, 0.2775, 0.7286], ["Ba", 0.6327, 0.128, 0.932], ["Ba", 0.5927, 0.9441, 0.6754], ["O", 0.8254, 0.1613, 0.6311], ["Zr", 0.6635, 0.6626, 0.6573], ["O", 0.2902, 0.3617, 0.6864], ["Ba", 0.8849, 0.7058, 0.8664], ["Zr", 0.3297, 0.4005, 0.7841], ["Zr", 0.691, 0.674, 0.8003], ["Ba", 0.5713, 0.1739, 0.7472], ["O", 0.4646, 0.9492, 0.9661], ["O", 0.7786, 0.8434, 0.83], ["O", 0.3435, 0.7731, 0.7257], ["Zr", 0.6688, 0.7171, 0.9319], ["O", 0.3008, 0.8729, 0.8356], ["O", 0.3487, 0.1323, 0.8472], ["O", 0.3318, 0.6793, 0.6289], ["O", 0.1933, 0.2042, 0.7705], ["O", 0.5798, 0.5788, 0.8424], ["Ba", 0.1368, 0.9594, 0.8054], ["Zr", 0.3824, 0.7714, 0.8127], ["O", 0.831, 0.6793, 0.9645], ["O", 0.853, 0.6225, 0.8028], ["Zr", 0.1266, 0.9519, 0.9395], ["O", 0.8697, 0.4014, 0.904], ["O", 0.9113, 0.2011, 0.842], ["Zr", 0.4679, 0.0152, 0.8594], ["O", 0.1438, 0.4336, 0.7932], ["O", 0.6382, 0.1751, 0.6956], ["O", 0.9964, 0.9801, 0.628], ["Ba", 0.4505, 0.2313, 0.6671], ["O", 0.1878, 0.1147, 0.9104], ["Zr", 0.8356, 0.8538, 0.7285], ["O", 0.4769, 0.6406, 0.9084], ["O", 0.2821, 0.9949, 0.7571], ["O", 0.8374, 0.1679, 0.9645], ["Ba", 0.4382, 0.3403, 0.9328]]}, "definitions": "The barrier for holes is the channel's valence edge less the insulator's, and that for electrons is the insulator's conduction edge less the channel's. By our own rule, the glass's valence edge passes over one filled level for every 20 anions, which in oxides usually puts it 0.2 to 0.7 eV under the highest, and with nitrogen can put it further. Its conduction edge passes over up to as many empty levels that are spread over fewer than ten atoms.", "run_times": ["r²SCAN and HSE06 on the channel's crystal (8 atoms): 8 s on 16 vCPUs (Intel Xeon).", "melt, quench and vibrations of the glass with PET-MAD, 6 runs (96 atoms): 1,383 to 2,391 s each on 4 vCPUs (AMD EPYC).", "r²SCAN relaxation of the glass in the DFT code, 6 runs (96 atoms): 155 to 1,213 s each on 16 vCPUs (Intel Xeon).", "levels of the glass in the DFT code, once with HSE06 and twice with dielectric-dependent PBE0, 6 runs (96 atoms): 317 to 532 s each on 16 vCPUs (Intel Xeon).", "melt and quench of the insulator on the channel with PET-MAD, 10 runs (271 atoms): 1,001 to 1,258 s each on 16 vCPUs (Intel Xeon).", "r²SCAN relaxation of the stack in the DFT code, 10 runs (367 atoms): 200 to 498 s each on 16 vCPUs (Intel Xeon)."]}